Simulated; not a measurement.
{"formula": "CuCd2InSe4", "space_group": "Cm", "property": "electric field gradients and quadrupole couplings", "method": {"name": "r²SCAN+rVV10", "program": "dft", "known_error": "In our tests on 74 crystals, 83 quadrupole couplings of various elements lay typically 10% from the measured ones, and within 25% four times in five, though small ones can be far off."}, "notes": ["The gradients are for atoms at rest. Vzz is the tensor's principal value of largest size. A coupling is the size of eQVzz/h, for the isotope's tabulated quadrupole moment Q (Stone, IAEA, INDC(NDS)-0833, 2021). A site's number counts its element's sites in the structure's order.", "Spin–orbit coupling is left out, which can move the gradients at and beside In. In our tests it moved some heavy elements' by next to nothing, and Bi's in Bi₂Se₃ by over half.", "The remaining notes are on the crystal's structure and ground state.", "r²SCAN+rVV10 puts Cu's and Ag's filled d levels too high, so such a compound's gap is typically 0.6 to 1.1 eV too narrow, and can close."], "caution": "Some of these results are doubtful; see the notes after them.", "values": {"sites": {"Cu": {"Vzz_1e21_V_per_m2": 3.03, "asymmetry": 0.32, "Vzz_axis": "towards a neighbouring Se", "isotope": "63Cu", "quadrupole_coupling_size_MHz": 16.1, "highest_NQR_line_MHz": 8.2}, "Cd1": {"Vzz_1e21_V_per_m2": 4.83, "asymmetry": 0.81}, "Cd2": {"Vzz_1e21_V_per_m2": -5.31, "asymmetry": 0.51}, "In": {"Vzz_1e21_V_per_m2": -5.37, "asymmetry": 0.48, "isotope": "115In", "quadrupole_coupling_size_MHz": 100, "highest_NQR_line_MHz": 16.4}, "Se1": {"Vzz_1e21_V_per_m2": -11.4, "asymmetry": 0.66}, "Se2": {"Vzz_1e21_V_per_m2": 13.0, "asymmetry": 0.05}, "Se3": {"Vzz_1e21_V_per_m2": 16.1, "asymmetry": 0.47}, "Se4": {"Vzz_1e21_V_per_m2": -2.04, "asymmetry": 0.49}}}, "structure": {"cell": {"a": 15.598, "b": 4.194, "c": 7.246, "beta": 117.7}, "sites": [["Cu", "2a", 0, 0, 0], ["Cd", "2a", 0.2462, 0, 0.8856], ["Cd", "2a", 0.7439, 0, 0.4133], ["In", "2a", 0.4993, 0, 0.4722], ["Se", "2a", 0.0536, 0, 0.727], ["Se", "2a", 0.3108, 0, 0.2961], ["Se", "2a", 0.5544, 0, 0.1859], ["Se", "2a", 0.8244, 0, 0.8156]], "relaxed_in": "r²SCAN+rVV10", "starting_structure": "a calculated one from the Materials Project"}, "ground_state": {"method": "r²SCAN+rVV10", "program": "dft", "energy_above_hull_meV_per_atom": 28, "magnetic_order": "none"}, "notes_on_the_results": {"notes": ["By Löwdin's projections, Cu's d orbitals hold 9.83 electrons, and dxy + dx²−y² − (dxz + dyz)/2 − dz² is +0.01, with z along the axis of Vzz. These counts move charge from anions to cations, so they compare only between sites with like neighbours, and to about 0.03 electron. A positive imbalance makes Vzz more positive, but uneven p orbitals, which aren't counted, often outweigh it.", "At Cd1, Cd2, In, Se1, Se2, Se3 and Se4, a coarser mesh of k-points may change the gradient by up to a quarter, or by 0.04 × 10²¹ V/m² where it is small.", "Where the asymmetry is near 1, Vzz's sign and axis say little."]}, "run_times": {"this_property": ["r²SCAN+rVV10 single point with electric field gradients, 2 runs (8 atoms): 26 s (960 k-points) and 46 s (1,920 k-points) on 16 vCPUs (AMD EPYC).", "r²SCAN+rVV10 single point (8 atoms, 432 k-points): 20 s on 16 vCPUs (AMD EPYC).", "Together these used 25 vCPU-minutes."]}}